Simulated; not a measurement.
{"formula": "AlSbO3", "space_group": "P2_12_12_1", "property": "relaxed structure and formation energy", "method": {"name": "r²SCAN+rVV10", "program": "dft", "known_error": "On layered crystals in our tests, it missed measured formation enthalpies by 0.08 eV per atom and volumes by 1.9% on average. Its competing phases and elements may have used any of our builds. Put on one zero, their energies agreed within 0.13 meV per atom in nine of ten, but about one magnetic run in fifty ended in another state."}, "notes": ["A learned potential took the relaxation's first steps, and DFT finished it. No distortion of lower symmetry was looked for, except any that an order of spins or orbitals brings, so the crystal may be unstable against one.", "The values with spin–orbit coupling rest on a further run, with no atom moved. All the others leave it out.", "The hull is built from a list of measured and predicted phases of these elements, in the same method. Most of those were relaxed by a learned potential and then loosely by DFT, which in a few left the potential's cell as it was.", "A label such as O1 counts that element's sites, in the structure's order.", "The formation energy is relative to fcc Al, rhombohedral Sb and O₂ molecules.", "The gap in r²SCAN+rVV10 is typically 20 to 30% too narrow, by our tests."], "structure": {"cell": {"a": 5.025, "b": 5.39, "c": 11.163}, "sites": [["Al", "4a", 0.2439, 0.0819, 0.4885], ["Sb", "4a", 0.2455, 0.4346, 0.191], ["O", "4a", 0.0943, 0.651, 0.0495], ["O", "4a", 0.1058, 0.9607, 0.8482], ["O", "4a", 0.234, 0.1518, 0.0906]], "relaxed_in": "r²SCAN+rVV10", "before_relaxation": {"source": "a calculated one from the Alexandria database", "space_group": "P2_12_12_1", "cell": {"a": 5.059, "b": 5.486, "c": 12.232}, "sites": [["Al", "4a", 0.2475, 0.0816, 0.4925], ["Sb", "4a", 0.2436, 0.4342, 0.1735], ["O", "4a", 0.0951, 0.6415, 0.041], ["O", "4a", 0.1081, 0.978, 0.8644], ["O", "4a", 0.2151, 0.1306, 0.0956]]}}, "values": {"formation_energy_eV_per_atom": -2.298, "energy_above_hull_meV_per_atom": 117, "cohesive_energy_eV_per_atom": 5.32, "band_gap_eV": 4.36, "gap_is_direct": false, "least_direct_gap_eV": 4.42, "density_g_per_cm3": 4.32, "volume_Å3_per_atom": 15.12, "magnetic_order": "none", "formation_energy_with_spin_orbit_eV_per_atom": -2.291, "band_gap_with_spin_orbit_eV": 4.34, "least_direct_gap_with_spin_orbit_eV": 4.41, "dimensions_of_bonding": 2, "is_polar": false, "nearest_neighbours_Å": {"Al–O": 1.7, "Sb–O": 1.89}, "neighbours": {"Al": "4 O (1 at 1.70, 1 at 1.75 and 2 at 1.79 Å) [AlO₄ tetrahedron, angles 103 to 118°]", "Sb": "3 O (1 at 1.89, 1 at 1.95 and 1 at 2.11 Å) [SbO₃ trigonal pyramid]", "O1": "2 Al at 1.79 Å (121° apart) and 1 Sb at 2.11 Å", "O2": "1 Al at 1.75 Å and 1 Sb at 1.95 Å (Al–O–Sb 130°)", "O3": "1 Al at 1.70 Å and 1 Sb at 1.89 Å (Al–O–Sb 172°)"}, "shortest_distances_of_other_pairs_Å": {"Al–Al": 3.11, "Al–Sb": 3.27, "Sb–Sb": 3.88}, "lowest_mixture_of_other_formulas": [{"formula": "Al4Sb2O9", "space_group": "Pbam", "share_of_atoms": 0.75, "formation_energy_eV_per_atom": -2.737, "structure_is_by_analogy": true}, {"formula": "Sb2O3", "space_group": "Pccn", "share_of_atoms": 0.25, "formation_energy_eV_per_atom": -1.449, "structure_is_from": "the Materials Project"}], "energy_above_that_mixture_meV_per_atom": 117}, "notes_on_the_results": {"notes": ["Through its 4 O, Al shares corners with 2 Al (Al–O–Al 121°) and 4 Sb. Through its 3 O, Sb shares corners with 4 Al.", "The strongest bonds, judged by their lengths, form layers, and the shortest contact between those is Sb–O at 2.86 Å.", "Another structure of this formula, one from Alexandria in space group R-3, lies 116 meV per atom below the crystal. That structure has a formation energy of −2.414 eV per atom and 13.9 Å³ per atom, and is listed with 10 atoms in its primitive cell. On its own mesh of k-points, that structure's gap is 3.1 eV in r²SCAN+rVV10.", "The Sb₂O₃ in the mixture lies 4 meV per atom below its usual form, which is in space group Fd-3m (COD 9007609).", "No moments survive from a start with parallel spins.", "The band gap is indirect, from a point near k = (0.02, 0.34, 0.01) to the zone-boundary point k = (0.5, 0.5, 0). The least direct gap lies at the zone-boundary point k = (0.5, 0.5, 0). Here k is in the reciprocal axes of the conventional cell."]}, "run_times": {"relaxation_and_ground_state": ["The learned potential PET-MAD, first guess at the structure, which DFT may not use (20 atoms): 12 s on 4 vCPUs (AMD EPYC).", "r²SCAN+rVV10 single point, 2 runs (20 atoms): 19 s (24 k-points) and 32 s (36 k-points, spin-polarised) on 4 vCPUs (Intel Xeon).", "r²SCAN+rVV10 relaxation, 2 runs (20 atoms): 11 s (36 k-points, 10 steps) and 20 s (144 k-points, 2 steps) on 16 vCPUs.", "r²SCAN+rVV10 single point with band energies, 2 runs (20 atoms, 36 k-points): 13 s (bands at 33 k-points) and 18 s (bands at 73 k-points) on 16 vCPUs (Intel Xeon).", "r²SCAN+rVV10 single point with band energies (20 atoms, 36 k-points, bands at 15 k-points): 22 s on 4 vCPUs (Intel Xeon).", "r²SCAN+rVV10+SOC single point with band energies (20 atoms, 24 k-points, bands at 15 k-points): 22 s on 16 vCPUs (Intel Xeon).", "Together these used 28 vCPU-minutes."]}}